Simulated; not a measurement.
{"material": "amorphous B₀.₆Ta₀.₄O₁.₉ on 4H-SiC", "family": "amorphous insulators on GaN and silicon carbide", "design": {"channel": "4H-SiC", "host": "B", "guest": "Ta", "share": 0.4, "nitrogen": 0}, "what": "one cell of amorphous B₀.₆Ta₀.₄O₁.₉", "formula": "Ta16B24O76", "method": "Quenched from the melt with the learned potential PET-MAD, which also gave the vibrations, and relaxed with its cell in r²SCAN (our DFT code). The gap with vibrations is from one snapshot, so its difference from the gap at rest is noisy. A gap is at Γ. It passes over one filled level for every 20 anions, and up to as many empty ones that are spread over fewer than ten atoms. The optical permittivity is from r²SCAN in VASP.", "check_against_measurements": {"summary": "Barriers for holes were compared with 18 photoemission values from three groups, mostly of simple oxides on GaN. A change of insulator within one group's values was 0.63 eV off, against 1.03 eV for predicting no change, but among the metal oxides alone it was hardly better than predicting no change. Barriers for electrons failed the same check (1.6 eV off, no better than no change), and oxynitrides, the interface's own dipole and the other properties are unchecked.", "properties": {"barrier for holes": {"bar": "missed, with an error in a change of 0.63 eV, where 0.5 was allowed and predicting no change gives 1.03", "least_change_taken_as_resolved": "0.65 eV"}}, "failed": {"barrier for electrons": "an error in a change of 1.63 eV, against a bar of 0.50 and 1.60 for predicting no change"}}, "caveats": ["The hybrid's gaps of these glasses can miss those of real films by about 2 eV either way. Silica's is 9.9 eV against a measured 8.9 (Afanas'ev and Stesmans, 2000), and MgO's barriers on GaN are 2.3 eV for holes and 0.1 for electrons, against a measured 1.2 and 2.8 (Supardan and colleagues, 2019)."], "caution": "Some of these results are doubtful; see the notes after them.", "quench_ps": 14.7, "partly_crystallised": false, "density_g_cm3": 4.363, "optical_permittivity_zz": 2.969, "gap_ev": {"r2scan": 4.136, "hse06": 5.268, "dielectric_dependent_pbe0": 6.88, "dielectric_dependent_pbe0_with_vibrations": 6.429}, "cations": {"B": {"anions_around": 3.042, "median_bond_angstrom": 1.37}, "Ta": {"anions_around": 5.625, "median_bond_angstrom": 1.946}}, "largest_force_left_ev_angstrom": 0.019, "structure_from_learned_potential": {"lattice_angstrom": [[12.025, 0.0, 0.0], [0.0, 12.025, 0.0], [0.0, 0.0, 12.025]], "sites_fractional": [["O", 0.5865, 0.5483, 0.1362], ["O", 0.1535, 0.184, 0.5706], ["O", 0.8743, 0.7113, 0.7053], ["O", 0.2498, 0.0976, 0.2009], ["B", 0.2489, 0.1439, 0.3099], ["O", 0.975, 0.289, 0.0624], ["O", 0.0901, 0.9556, 0.6279], ["B", 0.451, 0.2981, 0.0198], ["Ta", 0.0657, 0.6805, 0.7518], ["B", 0.5145, 0.5706, 0.2186], ["O", 0.1025, 0.9583, 0.0461], ["B", 0.6041, 0.7744, 0.804], ["Ta", 0.1874, 0.7022, 0.4559], ["O", 0.1525, 0.0114, 0.8182], ["B", 0.0577, 0.1766, 0.505], ["O", 0.8242, 0.3492, 0.2103], ["B", 0.836, 0.8228, 0.4243], ["Ta", 0.2913, 0.6989, 0.1543], ["B", 0.9381, 0.4476, 0.7833], ["B", 0.8556, 0.4368, 0.2751], ["O", 0.84, 0.9324, 0.4066], ["O", 0.9461, 0.3522, 0.7241], ["O", 0.1175, 0.7096, 0.6104], ["O", 0.3242, 0.0094, 0.9686], ["Ta", 0.0048, 0.9702, 0.7673], ["Ta", 0.6679, 0.199, 0.9545], ["O", 0.3325, 0.7336, 0.001], ["O", 0.9481, 0.0521, 0.1112], ["O", 0.4112, 0.346, 0.9249], ["O", 0.4499, 0.2526, 0.6361], ["O", 0.1796, 0.6039, 0.0957], ["B", 0.5014, 0.2947, 0.2044], ["O", 0.6056, 0.336, 0.2098], ["O", 0.4882, 0.0261, 0.3242], ["O", 0.7629, 0.1716, 0.0696], ["O", 0.1759, 0.8637, 0.4416], ["Ta", 0.3495, 0.691, 0.8494], ["Ta", 0.3319, 0.5032, 0.597], ["O", 0.0283, 0.8168, 0.8147], ["O", 0.4616, 0.5067, 0.5065], ["O", 0.5016, 0.7326, 0.8242], ["O", 0.471, 0.0062, 0.797], ["O", 0.8378, 0.7485, 0.3352], ["O", 0.2866, 0.8585, 0.1733], ["O", 0.3075, 0.8421, 0.789], ["B", 0.439, 0.7614, 0.4572], ["O", 0.8345, 0.7745, 0.5277], ["O", 0.7978, 0.5305, 0.0366], ["O", 0.5175, 0.2055, 0.0096], ["O", 0.3394, 0.6139, 0.6985], ["O", 0.9524, 0.9985, 0.9208], ["O", 0.0232, 0.2223, 0.261], ["Ta", 0.8805, 0.2315, 0.6465], ["B", 0.0722, 0.5721, 0.1037], ["O", 0.7859, 0.529, 0.2637], ["O", 0.4442, 0.4185, 0.7467], ["Ta", 0.1797, 0.0021, 0.5106], ["O", 0.0078, 0.5336, 0.7586], ["O", 0.0543, 0.0811, 0.4447], ["O", 0.6675, 0.3615, 0.9937], ["O", 0.229, 0.6867, 0.3014], ["B", 0.4926, 0.3166, 0.7188], ["B", 0.8346, 0.5442, 0.932], ["O", 0.7903, 0.1235, 0.5532], ["B", 0.9963, 0.0027, 0.022], ["O", 0.7355, 0.3116, 0.6471], ["O", 0.3003, 0.0393, 0.629], ["O", 0.6292, 0.8841, 0.8113], ["O", 0.6346, 0.0563, 0.896], ["O", 0.523, 0.524, 0.3219], ["O", 0.6224, 0.1588, 0.3809], ["O", 0.341, 0.7262, 0.5004], ["O", 0.2915, 0.1787, 0.7943], ["O", 0.8242, 0.1299, 0.2977], ["B", 0.5279, 0.1334, 0.326], ["B", 0.4165, 0.4388, 0.8616], ["B", 0.5014, 0.5723, 0.4221], ["Ta", 0.748, 0.0639, 0.4199], ["O", 0.8599, 0.4546, 0.8659], ["O", 0.2615, 0.3676, 0.6394], ["B", 0.8003, 0.6902, 0.7915], ["Ta", 0.2447, 0.9848, 0.0963], ["O", 0.7615, 0.2297, 0.8214], ["B", 0.0446, 0.3721, 0.0913], ["O", 0.4285, 0.3374, 0.1238], ["B", 0.8595, 0.8058, 0.6332], ["O", 0.584, 0.284, 0.7791], ["O", 0.4268, 0.6403, 0.1954], ["O", 0.6895, 0.7033, 0.7754], ["B", 0.5262, 0.9476, 0.3983], ["Ta", 0.8967, 0.1874, 0.1697], ["O", 0.9503, 0.4615, 0.3309], ["B", 0.1204, 0.2782, 0.2481], ["O", 0.9726, 0.2495, 0.5194], ["O", 0.9994, 0.6392, 0.1653], ["O", 0.8795, 0.9058, 0.676], ["O", 0.2089, 0.2502, 0.3159], ["O", 0.464, 0.2097, 0.2695], ["O", 0.8444, 0.6502, 0.8879], ["O", 0.035, 0.6602, 0.4055], ["Ta", 0.2936, 0.2114, 0.6504], ["O", 0.1299, 0.3579, 0.1679], ["O", 0.9471, 0.1172, 0.7238], ["O", 0.1874, 0.6552, 0.8405], ["B", 0.6935, 0.2797, 0.7447], ["Ta", 0.3091, 0.9953, 0.8001], ["B", 0.575, 0.9823, 0.8343], ["O", 0.0312, 0.4797, 0.0528], ["O", 0.2226, 0.5459, 0.4988], ["O", 0.3927, 0.5407, 0.8965], ["Ta", 0.9286, 0.6241, 0.3029], ["O", 0.4495, 0.8698, 0.4298], ["O", 0.6304, 0.9508, 0.4399], ["O", 0.2747, 0.0815, 0.3987], ["O", 0.5202, 0.6845, 0.4327], ["Ta", 0.6987, 0.4376, 0.1237]]}, "structure_after_r2scan": {"lattice_angstrom": [[12.597, -0.64, -0.116], [-0.64, 11.689, 0.002], [-0.116, 0.002, 11.328]], "sites_fractional": [["O", 0.6213, 0.5648, 0.1551], ["O", 0.1382, 0.1666, 0.6048], ["O", 0.8019, 0.6723, 0.6578], ["O", 0.2449, 0.0903, 0.2516], ["B", 0.2488, 0.1717, 0.3434], ["O", 0.9824, 0.2976, 0.0463], ["O", 0.0642, 0.9346, 0.6145], ["B", 0.4674, 0.3037, 0.0336], ["Ta", 0.1096, 0.6783, 0.7686], ["B", 0.5401, 0.5787, 0.2292], ["O", 0.0805, 0.9445, 0.0815], ["B", 0.5624, 0.7737, 0.7671], ["Ta", 0.2019, 0.7033, 0.4591], ["O", 0.1309, 0.9918, 0.8192], ["B", 0.0626, 0.1692, 0.5147], ["O", 0.8351, 0.3528, 0.2031], ["B", 0.8668, 0.8174, 0.3856], ["Ta", 0.3268, 0.6961, 0.1723], ["B", 0.9415, 0.4533, 0.7834], ["B", 0.8906, 0.4476, 0.2512], ["O", 0.8186, 0.9145, 0.3812], ["O", 0.9515, 0.3446, 0.7447], ["O", 0.1308, 0.7138, 0.6066], ["O", 0.2887, 0.0178, 0.9912], ["Ta", 0.983, 0.945, 0.7661], ["Ta", 0.6554, 0.1989, 0.9597], ["O", 0.3726, 0.7575, 0.0155], ["O", 0.9407, 0.0557, 0.1039], ["O", 0.4416, 0.3501, 0.9267], ["O", 0.4456, 0.2684, 0.6378], ["O", 0.2191, 0.5917, 0.1217], ["B", 0.5185, 0.3053, 0.2277], ["O", 0.6222, 0.3486, 0.2294], ["O", 0.4704, 0.0407, 0.3951], ["O", 0.767, 0.1729, 0.0584], ["O", 0.2013, 0.8692, 0.4318], ["Ta", 0.3377, 0.6871, 0.8721], ["Ta", 0.3089, 0.5149, 0.6044], ["O", 0.0169, 0.7821, 0.8], ["O", 0.4349, 0.5059, 0.5131], ["O", 0.4588, 0.7284, 0.7835], ["O", 0.4342, 0.9755, 0.8218], ["O", 0.9073, 0.7729, 0.2838], ["O", 0.2704, 0.8485, 0.18], ["O", 0.2538, 0.8144, 0.8037], ["B", 0.4353, 0.7548, 0.5075], ["O", 0.8784, 0.7587, 0.4893], ["O", 0.8083, 0.5465, 0.0241], ["O", 0.5175, 0.2051, 0.0296], ["O", 0.2564, 0.589, 0.7393], ["O", 0.9434, 0.9464, 0.9299], ["O", 0.0277, 0.2376, 0.2588], ["Ta", 0.8869, 0.2202, 0.6497], ["B", 0.1273, 0.59, 0.0368], ["O", 0.8307, 0.5423, 0.254], ["O", 0.44, 0.4458, 0.7461], ["Ta", 0.1676, 0.9951, 0.5171], ["O", 0.0201, 0.5412, 0.7604], ["O", 0.0693, 0.0861, 0.431], ["O", 0.6704, 0.3665, 0.9982], ["O", 0.3054, 0.6947, 0.3364], ["B", 0.4989, 0.3599, 0.6954], ["B", 0.8029, 0.5509, 0.9043], ["O", 0.7927, 0.1049, 0.5551], ["B", 0.9854, 0.9807, 0.0356], ["O", 0.7663, 0.3131, 0.627], ["O", 0.2813, 0.0151, 0.6375], ["O", 0.5947, 0.8827, 0.8006], ["O", 0.6017, 0.0488, 0.909], ["O", 0.5388, 0.5347, 0.3414], ["O", 0.6377, 0.1484, 0.3666], ["O", 0.3452, 0.7001, 0.5594], ["O", 0.2973, 0.1619, 0.7912], ["O", 0.8311, 0.1318, 0.2961], ["B", 0.5306, 0.1376, 0.355], ["B", 0.421, 0.447, 0.8689], ["B", 0.4937, 0.5776, 0.4382], ["Ta", 0.7462, 0.0484, 0.4107], ["O", 0.8513, 0.4748, 0.8376], ["O", 0.2627, 0.358, 0.6298], ["B", 0.726, 0.6689, 0.7424], ["Ta", 0.2213, 0.9811, 0.1296], ["O", 0.7027, 0.2359, 0.8031], ["B", 0.0684, 0.3776, 0.0646], ["O", 0.4506, 0.3483, 0.1417], ["B", 0.8483, 0.7699, 0.6046], ["O", 0.6061, 0.3753, 0.7068], ["O", 0.458, 0.6354, 0.1885], ["O", 0.6306, 0.7088, 0.7146], ["B", 0.5152, 0.9499, 0.4466], ["Ta", 0.9019, 0.196, 0.1599], ["O", 0.9949, 0.4779, 0.2705], ["B", 0.1277, 0.2885, 0.2397], ["O", 0.9821, 0.2382, 0.5239], ["O", 0.0468, 0.6596, 0.0978], ["O", 0.8672, 0.8681, 0.6707], ["O", 0.2093, 0.2725, 0.3213], ["O", 0.4755, 0.2196, 0.3005], ["O", 0.7388, 0.6251, 0.8525], ["O", 0.0846, 0.6745, 0.3531], ["Ta", 0.2971, 0.204, 0.6347], ["O", 0.1504, 0.3534, 0.1421], ["O", 0.9328, 0.0973, 0.7376], ["O", 0.172, 0.65, 0.9302], ["B", 0.6906, 0.3095, 0.7097], ["Ta", 0.2808, 0.9875, 0.8157], ["B", 0.5399, 0.9689, 0.8442], ["O", 0.0759, 0.4802, 0.0078], ["O", 0.2041, 0.5355, 0.4953], ["O", 0.3833, 0.5391, 0.9175], ["Ta", 0.9781, 0.6435, 0.2396], ["O", 0.444, 0.871, 0.5023], ["O", 0.6205, 0.9394, 0.4443], ["O", 0.2828, 0.1405, 0.4551], ["O", 0.5096, 0.6938, 0.4577], ["Ta", 0.7157, 0.4516, 0.1325]]}, "notes_on_the_results": {"known_limit": "Against 12 measured cases on GaN and SiC, ten of this method's conduction edges were within about 0.8 eV, as often high as low. MgO's was about 3 eV too low, and that of an oxide of Al and Ti 1.5 eV too high. So a change in the barrier for electrons between insulators was no better than predicting none. "}, "run_times": ["r²SCAN and HSE06 on the channel's crystal in our DFT code (8 atoms): 8 s on 16 vCPUs (Intel Xeon).", "melt, quench and vibrations of the glass with PET-MAD, 6 runs (116 atoms): 1,143 to 2,749 s each on 4 vCPUs (AMD EPYC, Intel Xeon).", "r²SCAN relaxation of the glass in our DFT code, 6 runs (116 atoms): 215 to 746 s each on 16 vCPUs (AMD EPYC, Intel Xeon).", "levels of the glass in our DFT code, once with HSE06 and twice with dielectric-dependent PBE0, 6 runs (116 atoms): 225 to 488 s each on 16 vCPUs (AMD EPYC, Intel Xeon).", "melt and quench of the insulator on the channel with PET-MAD, 10 runs (290 atoms): 1,222 to 2,003 s each on 16 vCPUs (AMD EPYC).", "r²SCAN relaxation of the stack in our DFT code, 10 runs (386 atoms): 206 to 440 s each on 16 vCPUs (AMD EPYC, Intel Xeon)."]}